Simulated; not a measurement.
{"film": "amorphous InGaZnO₄ (cooled at 3 K/ps)", "defect": "one added H", "method": "Plane-wave PAW DFT in VASP 6.6.1, with the potentials In_d, Ga_d_GW, Zn, O and H, at 450 eV, in a periodic amorphous cell of about 72 metal atoms, made self-consistent at the one k-point (¼, ¼, ¼). Each run begins with a rough one in PBEsol, which in a charged cell gives a BRMIX warning, as it starts from neutral atoms. Every run is a single point at a structure that r²SCAN relaxed in our DFT code, in a cell that a learned potential had quenched. A defect's structure is a minimum from a search about one site. It needn't be the lowest there, nor its charge the stable one. The cell has one defect for about 100 O, and a uniform background cancels any charge. Its O are matched to the perfect film's by the least movement, which also names any vacant site, and a distance from the defect is from the nearest of that site and its H. r²SCAN and LAK are meta-GGAs, and HSE06 is a screened hybrid. A quadrupole coupling, as NMR sees it, is C_Q = eQV_zz/h, where V_zz is the largest principal value in size of the electric field gradient at the nucleus, with the atoms at rest and no spin. η is that tensor's asymmetry, from 0 to 1, and near 1 the sign of C_Q means little. Q is 2.85783 for ²H, −25.58 for ¹⁷O, 772 for ¹¹⁵In, 107 for ⁷¹Ga and 122 for ⁶⁷Zn, in mb (Pyykkö, Mol. Phys. 116, 1328, 2018), the last good to 8%. The cores are frozen, so their polarisation is left out. The atoms described are any H, any hydroxyl's O, the nearest metal to any H on metal and, where electrons are trapped, the nearby metal or pair of metals whose spheres gain most s electrons in r²SCAN. Beside an H, those must also match the metals that hold the electrons in our DFT code. If that leaves no O or no metal, the most changed one is added, which is that within 4 Å whose 1s level the defect moves most, up or down. In, Ga and Zn count as bonded to O within 2.65, 2.35 and 2.5 Å, and to H within 2.45, 2.2 and 2.25, and H to O within 1.3.", "film's_making": "The film is modelled by 8 cubic, periodic and stoichiometric cells of 168 atoms, with no surface and no hydrogen of their own. A learned potential cooled each from a melt, at 3 K/ps from 1,900 to 700 K, at no pressure. r²SCAN relaxed the cells to zero pressure, though a cube keeps a shear stress of about 1 GPa, and aged them: it put a vacancy (neutral, and +2) or a proton at each O, or a hydride beside each metal atom, relaxed, undid that and relaxed again, and kept any form that was over 0.04 eV lower with no O–O or metal–metal bond. A wider search can still find lower ones. A sputtered or ALD film isn't made so, and its structure may differ.", "known_errors": "Against PySCF's r²SCAN with all electrons in 11 small molecules, the gradients at In, Ga and Zn were on average 10 to 12% too small with the usual potentials, and 2 to 4% with semicore ones, which free the next s and p shells. With either they were about 4% too small at O, and 3% too large at H. In four cells of amorphous InGaZnO₄, semicore potentials raised In's by 10%, Ga's by 9% and Zn's by 4%. No value here is corrected for that. In five defects' cells with the usual potentials, a cutoff of 600 eV or four k-points moved an element's in r²SCAN by under 1% on average. No larger cell was tried, and no second code has repeated a film.", "lab_check": "Against seven measured couplings of Zn, Ga and O in crystalline oxides and hydroxides, r²SCAN's median miss was 20%, which misses our bar of 15%, LAK's 20% and HSE06's 18%. r²SCAN's were 20 to 26% too small at three Ga, 43% at the one Zn, and up to 17% too large at three O. With semicore potentials, which we tried afterwards, its median miss was 18%. We found none at In or H, or in a film.", "series": "Quadrupole couplings: added H atoms in amorphous InGaZnO₄ (cooled at 3 K/ps)", "cell": {"name": "cell 5, site 73", "atoms_with_no_defect": "In24 Ga24 Zn24 O96", "side_Å": 12.88, "film's_density_g/cm³": 5.88}, "charge": "−1", "hydrogen_is": "H on metal", "atoms_within_4_Å_of_the_defect_or_described_below,_by_their_numbers_in_this_cell,_xyz_in_Å": "H 168: 0.00 0.00 0.00; In 19: -1.01 0.55 1.25; Zn 67: 0.89 1.32 -1.87; Ga 32: 1.27 -1.92 -1.42; Ga 46: -1.74 -0.54 -2.04; O 73: -1.03 1.20 -2.27; O 147: 2.00 -1.95 0.26; O 100: -0.42 -1.81 -2.15; O 158: 2.04 2.02 -0.27; O 141: 1.91 -0.31 -2.18; O 155: -2.79 -0.96 -0.58; O 161: -0.13 2.31 2.02; O 77: -0.34 -2.53 1.94; O 75: -2.86 1.60 0.77; O 107: -1.81 -0.29 2.97; Ga 25: 3.30 1.23 0.78; O 143: -0.80 3.59 -0.48; In 0: 0.99 3.54 0.69; Ga 47: 1.32 -3.29 1.34; In 9: -2.47 2.65 -1.24; O 166: 2.92 0.48 2.45", "about_this_form": ["This form came from a search for H on metal, which usually isn't the lowest at this charge: in r²SCAN a hydroxyl beside a metal–metal bond is often lower.", "The film doesn't go back once this defect is undone, so its changes include a lasting rearrangement."], "nuclei": [{"nucleus": "²H of atom 168", "is": "an H on metal", "neighbours_(and_how_many_O_each_metal_has)": "In at 1.70 Å (3 O); nearest O at 2.77 and 2.80 Å", "C_Q_MHz": {"r²SCAN": 0.069, "LAK": 0.073, "HSE06": 0.069}, "η": {"r²SCAN": 0.02, "LAK": 0.02, "HSE06": 0.02}}, {"nucleus": "¹⁷O of atom 100", "is": "the most changed O within 4 Å", "neighbours_(and_how_many_O_each_metal_has)": "Ga at 1.83 Å (4 O), Ga at 1.84 Å (4 O), In at 2.25 Å (6 O)", "from_the_defect_Å": 2.84, "in_the_perfect_film": "Ga at 1.90 Å (4 O), Ga at 2.02 Å (5 O), In at 2.03 Å (4 O), Zn at 2.36 Å (5 O)", "moved_from_there_Å": 2.31, "in_the_perfect_film_in_r²SCAN": {"C_Q_MHz": 4.79, "η": 0.87}, "C_Q_MHz": {"r²SCAN": 5.05, "LAK": 4.74, "HSE06": 5.26}, "η": {"r²SCAN": 0.48, "LAK": 0.47, "HSE06": 0.5}}, {"nucleus": "¹¹⁵In of atom 19", "is": "the nearest metal to an H on metal", "neighbours": "O at 2.07, 2.11 and 2.18 Å; H at 1.70 Å; nearest metal Ga at 3.32 Å", "from_the_defect_Å": 1.7, "in_the_perfect_film": "O at 2.03, 2.06, 2.09 and 2.18 Å; nearest metal Ga at 3.24 Å", "moved_from_there_Å": 0.11, "in_the_perfect_film_in_r²SCAN": {"C_Q_MHz": -273, "η": 0.7}, "C_Q_MHz": {"r²SCAN": -470, "LAK": -459, "HSE06": -491}, "η": {"r²SCAN": 0.34, "LAK": 0.34, "HSE06": 0.34}}], "other_atoms_within_4_Å": {"columns": "the atom (and its neighbours), its distance from the defect in Å, C_Q in MHz in the perfect film in r²SCAN, the same here in r²SCAN, LAK and HSE06, and η here in r²SCAN", "rows": ["Zn 67 (4 O, was 5 O) 2.45 27.2 29.8 30.4 30.1 0.32", "Ga 32 (4 O) 2.70 18.6 35.6 35.6 36.6 0.26", "Ga 46 (4 O, was 5 O) 2.73 25.7 11.3 11.4 -11.8 0.99", "O 73 (In2GaZn) 2.77 -1.95 1.05 1.04 1.07 0.70", "O 147 (Ga2Zn) 2.80 5.08 4.71 4.41 4.85 0.28", "O 158 (InGaZn2) 2.88 2.45 2.92 2.71 3.05 0.69", "O 141 (InGaZn) 2.92 5.02 5.62 5.28 5.81 0.38", "O 155 (InGaZn) 3.01 3.38 3.65 3.44 3.75 0.89", "O 161 (In2Ga) 3.07 5.31 4.87 4.45 5.15 0.71", "O 77 (InGaZn) 3.20 2.86 3.21 2.94 3.39 0.72", "O 75 (In3Ga) 3.37 2.79 2.90 2.79 2.97 0.75", "O 107 (InGaZn2) 3.49 3.49 3.40 3.31 3.49 0.33", "Ga 25 (4 O) 3.61 17.5 18.2 18.2 18.8 0.18", "O 143 (In2Zn2) 3.71 -4.37 -4.57 -4.33 -4.83 0.57", "In 0 (5 O) 3.74 276 300 296 315 0.53", "Ga 47 (5 O) 3.79 -8.6 -10.2 -10.3 -10.6 0.49", "In 9 (5 O) 3.83 319 357 354 378 0.85", "O 166 (Ga3) 3.84 3.41 3.46 3.20 3.50 0.60"]}, "run_times": ["r²SCAN ground state, with core levels and field gradients, in VASP, 2 runs (168 to 169 atoms): 675 to 863 s each on 16 vCPUs (AMD EPYC).", "LAK ground state, with core levels and field gradients, in VASP (169 atoms): 1,087 s on 16 vCPUs (AMD EPYC).", "HSE06 ground state, with core levels and field gradients, in VASP (169 atoms): 5,231 s on 16 vCPUs (AMD EPYC)."]}